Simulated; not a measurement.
{"formula": "V2O5", "space_group": "Pmmn", "property": "point defect", "of": {"defect": "interstitial Li"}, "method": {"name": "HSE06 supercell at one k-point, with the atoms held where r²SCAN+rVV10 left them after a search in PBEsol, and corrected for its size", "program": "VASP 6.6.1, with our DFT code for the band gap and the permittivities, and pydefect 0.10.1 for the correction", "known_error": "This sort of defect wasn't checked systematically, but donors' levels deeper than 0.1 eV were 0.3 eV from measured ones on average, and anion vacancies' 0.5 eV."}, "notes": ["Charges from +1 to −1 were calculated, in a supercell of 112 atoms whose images lie 11.0 Å apart. There, at one mean-value k-point, away from Γ, VASP relaxed seven defect structures with PBEsol, and then, with r²SCAN+rVV10, the best at each charge that the defect held. A relaxation stops, often at its first step in the second functional, once it is predicted to gain under 4 meV more in the first or 8 meV in the second, and that gain is counted. One that runs out of steps may have up to 50 meV left. The size correction (after Kumagai and Oba) uses a static permittivity of 5 to 27 by axis.", "Only its likeliest places were calculated, so a lower one may have been missed. Only the nearest neighbours are listed, so longer bonds may be left out.", "In such a compound of V, HSE06's gap may be too wide as well as too narrow, and the levels' depths err with it.", "The remaining notes are on the crystal's structure and ground state.", "A real form can lie above another if it is made at high pressure or temperature. DFT can also misrank two forms, as r²SCAN puts rutile above anatase, and hcp Co above bcc.", "In our tests on thirteen oxides of pentavalent V, the gap in r²SCAN was from 13% narrower than the measured one to 30% wider, and more often wider."], "caution": "Some of these results are doubtful; see the notes after them.", "structure": {"origin_choice": 2, "cell": {"a": 3.535, "b": 11.563, "c": 4.222}, "sites": [["V", "4e", 0.25, 0.1018, 0.1119], ["O", "2a", 0.25, 0.25, 0.0065], ["O", "4e", 0.25, 0.1032, 0.4852], ["O", "4e", 0.25, 0.5687, 0.9962]], "relaxed_in": "r²SCAN+rVV10", "starting_structure": "a measured one from the Crystallography Open Database"}, "values": {"host_band_gap_eV": 3.26, "stable_charges": [1, 0], "further_charges_may_be_stable": true, "transition_levels": [{"charges": "+1/0", "above_valence_band_eV": 2.69, "below_conduction_band_eV": 0.58}]}, "ground_state": {"method": "r²SCAN+rVV10", "program": "our DFT code", "energy_above_hull_meV_per_atom": 13, "magnetic_order": "none"}, "notes_on_the_results": {"notes": ["VASP then ran HSE06 on two of the defect's structures and on the perfect cell, with the atoms held. Those are the states that were stable in r²SCAN or might become so, and the hybrid hasn't tested any other charge. The valence-band top is the perfect cell's highest level, moved by r²SCAN's step from its k-point to the true top, and the gap of 3.3 eV is HSE06's by our DFT code.", "As the Fermi level rises through the gap, the defect's charge goes from +1 to 0. (+1/0) lies 2.69 eV above the valence-band top and 0.58 eV below the conduction-band bottom. No negative state was found to be stable in the gap (but no starting structure put a second electron into the first one's distortion).", "Counting from the valence-band top, the study from r²SCAN+rVV10's energies, in the same gap, has (+1/0) at 2.85 eV. That study's energy at a charge of 0 isn't plain r²SCAN's, whose self-interaction tends to spread a carrier. The trapped electron's energy is taken from its orbital, as calculated in the same structure without that carrier.", "At a charge of +1, it has 8 O at 2.17 to 2.59 Å. At a charge of 0, with one unpaired electron and 67% of the atoms' spin on two V, it has 8 O at 2.20 to 2.52 Å.", "At a charge of 0, HSE06 leaves a force of 1.0 eV/Å, net of any in the perfect cell, on an atom, so that state might gain up to some tenths of an eV by relaxing. With self-interaction taken out, the study in r²SCAN traps an electron 0.41 eV from the conduction-band bottom, at a charge of 0. Methods can differ by half an eV or more on such a carrier, even on one structure.", "The remaining notes are on the crystal's structure and ground state.", "The crystal's relaxation began in space group Pmn2_1 with 14 atoms in the primitive cell, and ended within 0.03 Å of the higher symmetry of space group Pmmn.", "The crystal lies 13 meV per atom above another structure of this formula, one from our own calculations in space group P4/n."]}, "run_times": {"this_property": ["Our DFT code, r²SCAN single point, 2 runs (14 atoms): 6 s (48 k-points) and 9 s (224 k-points) on 4 vCPUs (AMD EPYC).", "Our DFT code, r²SCAN single point with band energies (14 atoms, 48 k-points, bands at 97 k-points): 7 s on 16 vCPUs (AMD EPYC).", "Our DFT code, r²SCAN single point with band energies, 3 runs (14 atoms): from 8 s (48 k-points, bands at 31 k-points) to 9 s (120 k-points, bands at 4 k-points) on 4 vCPUs (AMD EPYC), summing to 25 s.", "Our DFT code, HSE06 single point with band energies (14 atoms, 64 k-points, bands at 3 k-points): 49 s on 16 vCPUs (AMD EPYC).", "Our DFT code, r²SCAN DFPT Γ-point phonons, permittivity and Born charges with their ground state (14 atoms, 100 k-points, further k-points of its own for the field's response): 31 s on 16 vCPUs (AMD EPYC).", "pydefect, finite-size charge corrections, 15 runs: 2 to 5 s each on 4 vCPUs, summing to 51 s.", "Its runs, timed or not, include those on the perfect crystal, and the semilocal search for the defect's structures."]}}